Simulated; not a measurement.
{"formula": "Sc2MgZrN", "space_group": "P4/mmm", "property": "orbital make-up of the electronic states", "method": {"name": "r²SCAN, with Löwdin's projections of the states", "program": "our DFT code", "known_error": "In our tests on 61 crystals, our DFT code and VASP agreed within 0.05 eV on a centre and 1 point on a share nine times in ten, but another choice of orbitals often changes a share by 10 to 60% of itself, and typically moves a centre by 0.1 eV, or by 0.3 for an early metal's d and 0.7 for a metal's p."}, "notes": ["Our DFT code projects the states on free atoms' orbitals, made orthogonal by Löwdin's method, and our own script averages over energy, so counts and shares are approximate.", "A shell's centre is the mean energy of the middle 80% of its filled states, over all its element's atoms, and its marks are the means around their 10% and 90% points. Its count includes its share of the bonds, so a formally empty shell has one too.", "What a shell has below the lowest energy that is counted, as in the 2s bands of N, O and F, is left out, so its count can be short.", "Energies are from the Fermi level, and states are counted down to −12 eV. A shell may have gaps between its marks, so its centre is a mean and needn't be a level. Weight in a distant band can pull a mark far out, and the centre too.", "Densities of states are of both spins, and are converged to about 5%, except beside narrow peaks and in dips. Those at the Fermi level are averaged over about 0.1 eV, so beside a steep edge they take in its tail.", "The rest of the states lies in shells that aren't named, such as most elements' outer s, or in no orbital, as between the atoms. Most metals' empty p shells aren't projected on, so their neighbours' counts and shares take in part of that weight.", "The d shell of Sc is wide enough to take in part of the neighbours' states, so its weight in the filled states and at the Fermi level can be too high."], "values": {"filled_shells": {"Sc 3d": {"electrons_per_atom": 1.8, "centre_eV": -1.56, "lower_mark_eV": -4.6, "upper_mark_eV": -0.3}, "Zr 4d": {"electrons_per_atom": 3.1, "centre_eV": -1.59, "lower_mark_eV": -4.7, "upper_mark_eV": -0.4}, "N 2p": {"electrons_per_atom": 4.2, "centre_eV": -4.4, "lower_mark_eV": -5.4, "upper_mark_eV": -3.3}}, "states_at_the_fermi_level_per_eV_per_atom": 0.41, "mean_states_per_eV_per_atom_in_ranges_from_the_fermi_level": {"−1.5 to 0 eV": 0.75, "−0.3 to 0 eV": 0.42, "0 to 0.3 eV": 0.45, "0 to 1.5 eV": 0.75}, "shares_at_the_fermi_level_percent": {"Sc 3d": 56, "Zr 4d": 38, "N 2p": 2, "the rest": 5}, "states_at_the_fermi_level_per_eV_per_atom_of_its_element": {"Sc 3d": 0.58, "Zr 4d": 0.77, "N 2p": 0.036}}, "structure": {"cell": {"a": 4.488, "c": 4.538}, "sites": [["Sc", "2e", 0, 0.5, 0.5], ["Mg", "1a", 0, 0, 0], ["Zr", "1c", 0.5, 0.5, 0], ["N", "1d", 0.5, 0.5, 0.5]], "relaxed_in": "r²SCAN", "starting_structure": "a calculated one from the Alexandria database"}, "ground_state": {"method": "r²SCAN", "program": "our DFT code", "energy_above_hull_meV_per_atom": 28, "magnetic_order": "none"}, "notes_on_the_results": {"notes": ["Within 1.5 eV of the Fermi level the density of states, per eV and atom and averaged over about 0.1 eV, is highest (1.60) at +1.40 eV. Within 1.5 eV of the Fermi level it is lowest (0.40) at −0.10 eV."]}, "run_times": {"this_property": ["Our DFT code, r²SCAN single point with density of states (5 atoms, 8×8×8 k-mesh, 15×15×15 k-mesh for the density of states): 23 s on 4 vCPUs (AMD EPYC)."]}}